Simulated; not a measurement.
{"formula": "Ba3Dy4O9", "space_group": "R32", "property": "large polarons", "method": {"name": "r²SCAN, by Fröhlich's model and Feynman's solution of it, from the band masses, the Born charges and the vibrations at Γ", "program": "our DFT code", "known_error": "In our tests on six simple semiconductors and halides, the electrons' coupling lay within 20% of the value that follows from measurements in five (listed by Devreese, arXiv:cond-mat/0004497) and was half of it in CuCl (whose measured phonon we took from memory), and holes, edges of d or f bands and compounds of Pb, Bi or Po weren't tested; none of those tests used our PAW files with 4f in the core."}, "notes": ["With 4f held in the core, the band edges are those of the other electrons, and the real crystal may have a 4f level between them.", "Masses are in electron masses, at the polar phonons' energy from each band edge, and α is the Fröhlich coupling. The model leaves out short-range forces, which can trap a carrier whatever its α.", "Here k is in the reciprocal vectors of the cell that is given.", "The remaining notes are on the crystal's structure and ground state.", "A measured crystal that otherwise matches it is reported with a distortion to a lower symmetry, which the calculated one lacks.", "Dy is calculated as trivalent, with its 4f electrons held in the core, so their moment and levels are left out. Its PAW file is pslibrary's, regenerated with an added f projector that was set by agreement with VASP.", "The gap in r²SCAN is usually too narrow, but the 4f levels that are left out, above all Pr's and Tb's, can really lie inside a wide gap, and make the real one narrower still."], "caution": "Some of these results are doubtful; see the notes after them.", "values": {"electron_frohlich_coupling": null, "electron_polaron_binding_meV": null, "electron_polaron_mass_m_e": null, "hole_frohlich_coupling": null, "hole_polaron_binding_meV": null, "hole_polaron_mass_m_e": null, "mean_longitudinal_polar_phonon_meV": null}, "structure": {"cell": {"a": 6.094, "c": 25.412}, "sites": [["Ba", "3a", 0, 0, 0], ["Ba", "6c", 0, 0, 0.4171], ["Dy", "6c", 0, 0, 0.1565], ["Dy", "6c", 0, 0, 0.2819], ["O", "9d", 0.5647, 0, 0], ["O", "18f", 0.0138, 0.4445, 0.4439]], "relaxed_in": "r²SCAN", "starting_structure": "a measured one from the Crystallography Open Database"}, "ground_state": {"method": "r²SCAN", "program": "our DFT code", "energy_above_hull_meV_per_atom": 21, "magnetic_order_without_4f_moments": "none"}, "notes_on_the_results": {"notes": ["A polar vibration is so soft that the coupling depends on small errors in the forces. The lowest polar one lies at 14 cm⁻¹, and its kinetic energy is 84% Ba. Adding (2.5 meV)² to the square of each vibration's energy changes the coupling by more than our limit of 8%.", "ε∞ is 3.93 and ε₀ is too large to be sure of, and 1/ε∞ − 1/ε₀, as a mean over directions, is 0.232. The longitudinal polar modes that screen most lie between 5 and 74 meV. One mean stands for them only roughly. Of all this, only ε∞ counts as a value.", "Electrons, at Γ: the conductivity mass is 0.61, and α uses ⟨√m⟩² = 0.62. Summed over the polar modes, α is 4.00, and with a mean phonon of 37 meV the length √(ħ/2mω) is 12.9 Å. The polaron is bound by 155 meV, and its mass is 1.7. Another valley at the zone-boundary point k = (0.5, 0, 0.5), 0.13 eV further from the gap, is left out. None of these numbers for the electrons counts as a value, since they rest on that soft vibration.", "Holes, at Γ: the conductivity mass is 1.2, and α uses ⟨√m⟩² = 1.3. Summed over the polar modes, α is 5.79, and with a mean phonon of 37 meV the length √(ħ/2mω) is 8.7 Å. The polaron is bound by 238 meV, and its mass is 21. With the band's anisotropy, the coupling is taken to add to the polaron's mass as α = 7.31 would in a round band. By direction and band, the masses run from about 0.57 to 2.4 or more, so one mass stands for them only roughly. The polaron's binding and mass are unsure, since so strongly coupled a carrier may well trap itself and hop, which a large polaron's model doesn't describe. Another valley at a point near k = (0, 0.35, 0.71), 0.06 eV further from the gap, is left out. None of these numbers for the holes counts as a value, since they rest on that soft vibration.", "The lowest vibration at Γ, at 14 cm⁻¹, is too near zero to tell whether the crystal would distort.", "The remaining notes are on the crystal's structure and ground state.", "The crystal's relaxation began in space group R3 with 16 atoms in the primitive cell, and ended within 0.03 Å of the higher symmetry of space group R32."]}, "run_times": {"this_property": ["Our DFT code, r²SCAN DFPT Γ-point phonons, permittivity and Born charges with their ground state (16 atoms, 32 k-points, 144-point k-mesh for the field's response in a reduced basis): 8.0 min on 16 vCPUs (AMD EPYC).", "Our DFT code, r²SCAN single point with band energies (16 atoms, 32 k-points, bands at 77 k-points): 13 s on 16 vCPUs (AMD EPYC).", "Our DFT code, r²SCAN single point with band energies, 6 runs (16 atoms, 32 k-points): from 16 s to 20 s (both of those: bands at 15 k-points) on 4 vCPUs (AMD EPYC), summing to 1.9 min.", "Together these used 2.3 vCPU-hours."]}}